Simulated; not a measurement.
{"formula": "Er2Te4SO14", "space_group": "P-1", "property": "band gap", "method": {"name": "HSE06, without phonons or spin–orbit coupling, but for the values that name the coupling", "program": "our DFT code", "known_error": "In our tests on crystals other than halides to which it gave 4 to 6 eV, HSE06 missed 14 measured band gaps by 0.4 eV on average, nearly always too narrow, and 28 edges of absorption by as much, either way."}, "notes": ["HSE06's band edges were sought on its k-mesh, at points where the ground state's bands lie at or near their edges, and where its own levels pointed to a narrower gap. So a place that symmetry doesn't fix is usually taken from those bands, and is only rough.", "Real 4f levels can lie within the gap, and absorb light below it.", "Coordinates of k are in the reciprocal axes of the conventional cell.", "The remaining notes are on the crystal's structure and ground state.", "Er is calculated as trivalent, with its 4f electrons held in the core, so their moment and levels are left out. Its PAW file is pslibrary's, regenerated with an added f projector that was set by agreement with VASP.", "The ground state's values with spin–orbit coupling are our DFT code's without it, plus the changes that VASP finds in r²SCAN, since our DFT code can't add it with our PAW files that hold 4f electrons in the core."], "values": {"band_gap_eV": 4.88, "gap_type": "indirect", "valence_top_at": "zone-boundary point k = (0, 0.5, −0.5)", "conduction_bottom_at": "near k = (0.43, −0.21, 0.68)", "least_direct_gap_eV": 4.93, "least_direct_gap_at": "near k = (0.43, −0.21, 0.68)", "band_gap_with_spin_orbit_eV": 4.84, "least_direct_gap_with_spin_orbit_eV": 4.89}, "structure": {"cell": {"a": 6.786, "b": 9.318, "c": 9.864, "alpha": 90.18, "beta": 72.82, "gamma": 88.88}, "sites": [["Er", "2i", 0.1286, 0.1951, 0.4211], ["Er", "2i", 0.2514, 0.9798, 0.7184], ["Te", "2i", 0.1219, 0.2522, 0.0429], ["Te", "2i", 0.2666, 0.8993, 0.2139], ["Te", "2i", 0.4292, 0.6366, 0.8568], ["Te", "2i", 0.4444, 0.6961, 0.4588], ["S", "2i", 0.0192, 0.4532, 0.7145], ["O", "2i", 0.023, 0.9258, 0.3687], ["O", "2i", 0.0229, 0.3777, 0.582], ["O", "2i", 0.0797, 0.4023, 0.2842], ["O", "2i", 0.0834, 0.1222, 0.1956], ["O", "2i", 0.0971, 0.6257, 0.1593], ["O", "2i", 0.1732, 0.1127, 0.904], ["O", "2i", 0.2221, 0.812, 0.5629], ["O", "2i", 0.2282, 0.7832, 0.8781], ["O", "2i", 0.2349, 0.473, 0.7172], ["O", "2i", 0.3548, 0.1637, 0.5628], ["O", "2i", 0.3969, 0.7353, 0.2781], ["O", "2i", 0.4082, 0.0301, 0.2934], ["O", "2i", 0.4218, 0.2532, 0.0432], ["O", "2i", 0.4328, 0.3191, 0.3309]], "relaxed_in": "r²SCAN", "starting_structure": "a measured one from the Crystallography Open Database"}, "ground_state": {"method": "r²SCAN", "program": "our DFT code", "energy_above_hull_meV_per_atom": 0, "band_gap_eV": 3.99, "band_gap_with_spin_orbit_eV": 3.95, "magnetic_order_without_4f_moments": "none"}, "notes_on_the_results": {"notes": ["The gap with spin–orbit coupling is HSE06's, less the 0.04 eV that the coupling takes from the gap in VASP's r²SCAN on this structure. That is only an estimate. The least direct gap with it is estimated in the same way. The coupling can't be added in our DFT code, since our PAW files with 4f electrons in the core are only scalar-relativistic."]}, "run_times": {"this_property": ["Our DFT code, HSE06 single point with band energies (42 atoms, 12 k-points, bands at 8 k-points): 13 min on 16 vCPUs (AMD EPYC)."]}}